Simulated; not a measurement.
{"formula": "FePt", "space_group": "P4/mmm", "property": "dilute substitutional solute", "of": {"solute": "Si"}, "method": {"name": "r²SCAN supercell, relaxed in a fixed cell and corrected for its strain", "program": "dft", "known_error": "In pure non-magnetic metals, plain r²SCAN missed 22 measured heats of solution by 0.13 eV on average and up to 0.5, 32 changes of volume by 0.6 Å³ and up to 3.8, with transition metals' the worst, and 18 bindings with a vacancy by 0.07 eV and up to 0.2, and all three heats at saturation were 0.3 to 0.7 eV too high; no compound was checked; no magnet was checked in this functional."}, "notes": ["One atom of Si took the place of one of Fe or Pt in a ferromagnetic supercell of 64 atoms that repeats every 10.7 Å, and the atoms were relaxed in the fixed cell. Each of two unlike sites was calculated.", "No site between the atoms was calculated. Each relaxation kept its starting symmetry, so a lower form with less would have been missed. Zero-point motion and the entropy of vibrations are left out.", "The values leave out spin–orbit coupling.", "The remaining notes are on the crystal's structure and ground state.", "r²SCAN can give a metal moments that are too large, or that the real one lacks, and can choose the wrong order."], "values": {"replaces": "Fe", "heat_of_solution_from_its_element_eV": -1.26, "chemical_potential_of_the_replaced_atom_for_that_heat_from_its_element_eV": -0.43, "heat_of_solution_at_saturation_eV": 0.19, "change_of_volume_Å3_per_solute_atom": 0.6}, "structure": {"cell": {"a": 2.732, "c": 3.726}, "sites": [["Fe", "1a", 0, 0, 0], ["Pt", "1d", 0.5, 0.5, 0.5]], "relaxed_in": "r²SCAN", "starting_structure": "a measured one from the Crystallography Open Database"}, "ground_state": {"method": "r²SCAN", "program": "dft", "energy_above_hull_meV_per_atom": 0, "magnetic_order": "ferromagnetic"}, "notes_on_the_results": {"notes": ["Its heat of solution on Fe is −1.26 eV, counted from Si (space group Fd-3m), so dissolving it gives off heat. That is for the growth of the host that favours the solute most, with a chemical potential, counted from the element at 0 K, of −0.43 eV for Fe, in equilibrium with solid Fe₃Pt₅ from Alexandria. It would be −0.39 eV on Pt, in the growth that favours each. So those differences aren't site preferences. In a growth in which the host is poorest in Fe, the Si prefers the site of Fe to that of Pt by 1.23 eV. In a growth in which the host is poorest in Pt, the Si prefers the site of Fe to that of Pt by 0.52 eV. At saturation the heat on Fe is 0.19 eV, with chemical potentials, counted from the elements at 0 K, of −1.09 eV for Si and −0.07 eV for Fe, in equilibrium with solid Fe₃Pt from Alexandria and solid Pt₂Si from the Materials Project. That heat depends on how stable solid Fe₃Pt really is, for which only a predicted structure was used. The higher that is, the less dissolves.", "Relaxing moves the nearest atoms: 8 Pt by 0.13 Å inwards on average; 4 Fe by 0.21 Å outwards on average. By the cell's stress and the host's bulk modulus, each atom of Si would swell the crystal by 0.6 Å³, or 4% of a mean atom's volume. The Si has next to no moment. It changes the crystal's net moment by −3.32 μB."]}, "run_times": {"this_property": ["Choice of a supercell: 3 s on 16 vCPUs (Intel Xeon).", "r²SCAN single point, 3 runs (2 atoms, 6,144 k-points, spin-polarised): 12 to 16 s each on 4 vCPUs (AMD EPYC), summing to 43 s.", "r²SCAN single point, 4 runs (64 atoms, 192 k-points, spin-polarised): 3.1 to 3.5 min each on 16 vCPUs (AMD EPYC), summing to 13 min.", "r²SCAN relaxation in a fixed cell, 4 runs (64 atoms, 16 k-points, spin-polarised): from 68 s (4 steps) to 1.7 min (8 steps) on 16 vCPUs (AMD EPYC), summing to 5.5 min.", "Together these used 5.0 vCPU-hours.", "Its runs, timed or not, include those on the perfect crystal, but not any shared ones behind its elements' energies and its competing phases."]}}